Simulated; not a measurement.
{"title": "The residual resistivity of Ru2Al3 (Os2Al3 type) with a long-range order of 0.50", "composition, at.%": {"Al": 60.0, "Ru": 40.0}, "the perfect crystal": "Ru2Al3 (Os2Al3 type), I4/mmm (139)", "series": ["The residual resistivity of Ru2Al3 (Os2Al3 type) as it loses its order", "The residual resistivity of aluminides with a long-range order of about 0.5"], "method": "The Kubo–Greenwood formula, summed by our own script on the levels and velocities of plane-wave PAW DFT in VASP 6.6.1, in PBEsol, r²SCAN and LDA, all on structures that PBEsol relaxed at 400 eV on 2×2×2 k-points. Each method has one self-consistent run on each cell, on 8 other inequivalent k-points, at 400 eV, with a Gaussian smearing of 0.1 eV and the PBE PAW datasets Al and Ru. The moments are collinear and began parallel, but were free to turn over, and no other magnetic order was tried. Each spin's resistivity is fitted alone, and the two are combined in parallel, as if no spin flipped. PBEsol comes first, since r²SCAN tends to overestimate metals' moments. Since weak moments are easily lost, each run's charge first settled without spin, and moments of 1.2 μB on each Ru then had 20 steps of plain mixing, before Pulay's. The atoms' relaxation had no spin. The perfect crystal was run without spin. A periodic cell conducts perfectly by itself, so each one's conductivity, as a mean over directions, was summed with an added scattering rate η of 0.1 to 0.5 eV (a Lorentzian's half width), and fitted to 1/(ρ + aη) + cη. The result is the cells' mean ρ, and the extrapolation is our own. The atoms are at rest, so it leaves out phonons, as well as grain boundaries, surfaces, spin–orbit coupling and localisation beyond the cell.", "structures found by": "Three supercells of different shapes each had 120 Al and 80 Ru sites. In each, 24 random atoms of each element swapped places. The long-range order is 1 less the shares of each element's sites that hold the other, so that 0 is random. Each cell was shaken and relaxed on the learned potential PET-MAD, and PBEsol then relaxed its atoms and its cell. The disorder is frozen in, and wasn't annealed. We didn't calculate whether the crystal would hold so much, or would hold it in this form, so a real film may instead have other defects, clusters or a second phase.", "our tests": "We compared about 680 of our results with about 3 defects for each 100 sites, in PBEsol, with the dilute limit by another method and program, which they needn't match exactly. In hosts with ample carriers, about 530 defects with no spin gave a median of 0.99 times that limit, with four fifths between 0.78 and 1.22 times, and all between 0.3 and 2.5. Another 70 weak scatterers, whose limit is under 5 µΩ·cm, gave 0.8 to 2.3 times, and 34 that were run with spin 0.2 to 1.9. In semimetals and other hosts with few carriers, 46 gave 0.1 to 3.3 times. That leaves out the cases that we call unresolved and ten whose guests lay in another place, and no larger amount was compared. The functionals share these errors, so their spread is no bound on them.", "lab check": "This method narrowly passed its lab check on crystals. r²SCAN (or PBEsol, for three with moments) was off by a factor of 1.32 on average, where our limit for passing is 1.35, against the measured residual resistivities of 21 crystals with 2 to 26% of vacancies or solutes. It gave 0.6 to 1.3 times the measured value, but 3.5 times for one nitride whose perfect crystal is unstable. It put in the right order all ten pairs that differ only in amount, and whose measured values differ by over 20%. None had interstitials or exchanged atoms, and none was of NiAl, TiN, Ru, Mo, Rh or Ir.", "doubts": ["Its moments began parallel, and its electrons' spins never flip. Unaligned moments or spin–orbit coupling could raise the value. r²SCAN tends to overestimate metals' moments.", "Some of these results are doubtful; see the notes after them."], "results": {"PBEsol": {"the residual resistivity, in µΩ·cm": 238, "the same from each cell alone, µΩ·cm": [214, 232, 268], "the same from η of 0.2 to 0.6 eV, µΩ·cm": 234, "the same for each spin alone, along the starting moments and against them, as a mean over the cells with spin, µΩ·cm": [480, 480], "the same for the perfect crystal, which should give zero, µΩ·cm": 1.5, "states at the Fermi level, per eV and atom": 0.5, "the perfect crystal's states there": 0.26, "energy over the perfect crystal, eV per atom": 0.268, "mean and largest size of an atom's moment, μB": [0.0, 0.0], "each cell's net moment and the sum of its atoms' moments' sizes, μB": [[0.0, 0.0], [0.0, 0.0], [0.0, 0.0]]}, "r²SCAN": {"the residual resistivity, in µΩ·cm": 254, "the same from each cell alone, µΩ·cm": [223, 253, 286], "the same from η of 0.2 to 0.6 eV, µΩ·cm": 250, "the same for each spin alone, along the starting moments and against them, as a mean over the cells with spin, µΩ·cm": [500, 510], "the same for the perfect crystal, which should give zero, µΩ·cm": 1.3, "states at the Fermi level, per eV and atom": 0.45, "the perfect crystal's states there": 0.24, "energy over the perfect crystal, eV per atom": 0.296, "mean and largest size of an atom's moment, μB": [0.01, 0.85], "each cell's net moment and the sum of its atoms' moments' sizes, μB": [[4.8, 5.0], [2.1, 2.7]]}, "LDA": {"the residual resistivity, in µΩ·cm": 236, "the same from each cell alone, µΩ·cm": [212, 230, 265], "the same from η of 0.2 to 0.6 eV, µΩ·cm": 232, "the same for each spin alone, along the starting moments and against them, as a mean over the cells with spin, µΩ·cm": [470, 470], "the same for the perfect crystal, which should give zero, µΩ·cm": 1.5, "states at the Fermi level, per eV and atom": 0.5, "the perfect crystal's states there": 0.26, "energy over the perfect crystal, eV per atom": 0.272, "mean and largest size of an atom's moment, μB": [0.0, 0.0], "each cell's net moment and the sum of its atoms' moments' sizes, μB": [[0.0, 0.0], [0.0, 0.0], [0.0, 0.0]]}}, "the methods' range, as % of their mean": 7, "the relaxed cells, in PBEsol": {"density, g/cm³": 6.73, "the perfect crystal's density, g/cm³": 6.97, "swelling over the perfect crystal with as many sites, % by volume (unsure by 0.5 points or more)": 3.6, "the largest principal strain of any cell against the perfect crystal, at equal volumes, % (unsure by up to 2 points)": 5.4, "rms move of the atoms from their sites, Å": 0.33, "shortest and typical distance from an atom of the first element to the nearest of the second, Å": {"Ru–Ru": [2.45, 2.73], "Ru–Al": [2.37, 2.5], "Al–Al": [2.51, 2.64]}}, "the first cell": {"vectors, Å": [[13.111, -6.57, 0.077], [-6.207, -12.41, -0.14], [-0.137, -0.098, -13.715]], "atoms, Å": [["Al", 5.48, -17.55, -6.98], ["Al", 5.41, -17.64, -4.11], ["Al", -1.68, -13.9, -9.55], ["Al", -1.65, -13.95, -4.33], ["Al", -1.59, -13.82, -12.58], ["Al", 2.1, -14.11, -6.82], ["Al", 2.1, -14.43, -9.53], ["Al", 2.16, -14.35, -4.1], ["Al", 3.81, -16.01, -0.09], ["Al", 3.53, -16.27, -11.0], ["Al", 3.81, -15.99, -5.46], ["Al", 4.99, -14.08, -6.89], ["Al", 4.92, -14.31, -9.59], ["Al", 5.04, -13.94, -4.17], ["Al", 4.9, -14.05, -1.37], ["Al", 6.64, -16.0, -13.73], ["Al", 6.64, -15.76, -2.68], ["Al", 6.54, -15.85, -11.05], ["Al", 8.58, -14.77, -6.93], ["Al", 8.63, -14.66, -4.09], ["Al", -4.93, -10.76, -6.85], ["Al", -4.98, -10.68, -9.68], ["Al", -4.85, -10.78, -4.19], ["Al", -3.3, -12.47, -2.78], ["Al", -3.24, -12.32, -11.16], ["Al", -3.42, -12.35, -8.21], ["Al", -1.29, -11.35, -6.93], ["Al", -1.22, -11.18, -9.63], ["Al", -1.33, -11.26, -4.25], ["Al", -1.19, -11.41, -1.28], ["Al", 0.6, -12.83, -13.61], ["Al", 0.44, -12.87, -2.75], ["Al", 0.54, -12.74, -10.96], ["Al", 1.76, -11.14, -6.85], ["Al", 1.73, -10.87, -9.54], ["Al", 1.64, -10.92, -4.21], ["Al", 3.25, -12.5, -13.63], ["Al", 3.32, -12.28, -2.75], ["Al", 3.46, -12.55, -11.02], ["Al", 5.42, -11.28, -6.86], ["Al", 5.4, -11.37, -9.63], ["Al", 5.24, -11.09, -4.24], ["Al", 5.48, -11.24, -1.42], ["Al", 7.09, -13.09, -0.03], ["Al", 7.08, -12.92, -2.77], ["Al", 6.91, -13.12, -11.0], ["Al", 7.17, -12.99, -5.63], ["Al", 8.01, -11.03, -9.47], ["Al", 8.17, -10.84, -4.33], ["Al", 7.93, -11.08, -12.44], ["Al", -2.82, -9.59, -2.68], ["Al", -2.99, -9.67, -11.22], ["Al", -1.81, -7.78, -7.01], ["Al", -1.95, -7.64, -9.85], ["Al", -1.69, -7.66, -4.19], ["Al", -0.24, -9.37, -13.73], ["Al", 0.03, -9.36, -2.69], ["Al", -0.04, -9.25, -10.94], ["Al", -0.16, -9.3, -5.59], ["Al", 1.97, -8.3, -7.04], ["Al", 1.86, -8.1, -4.28], ["Al", 1.84, -8.19, -12.41], ["Al", 3.64, -9.51, -0.16], ["Al", 3.48, -9.51, -2.74], ["Al", 3.74, -9.71, -11.17], ["Al", 3.78, -9.81, -8.23], ["Al", 4.89, -7.78, -6.76], ["Al", 4.74, -7.73, -9.61], ["Al", 4.86, -7.71, -4.2], ["Al", 6.4, -9.14, -0.05], ["Al", 6.66, -9.18, -2.84], ["Al", 6.38, -9.29, -11.04], ["Al", 8.49, -8.34, -9.46], ["Al", 8.6, -8.32, -12.42], ["Al", 10.18, -10.05, -0.1], ["Al", 10.04, -9.84, -2.76], ["Al", 10.11, -10.12, -10.9], ["Al", 10.18, -10.02, -8.05], ["Al", 11.16, -7.83, -6.85], ["Al", 11.18, -7.81, -9.6], ["Al", 11.08, -7.91, -4.21], ["Al", 10.99, -7.76, -1.16], ["Al", 9.81, -12.65, -2.63], ["Al", 9.58, -12.62, -8.18], ["Al", -1.36, -4.96, -4.3], ["Al", 0.09, -6.49, -0.06], ["Al", 0.34, -6.42, -2.83], ["Al", 0.3, -6.77, -8.56], ["Al", 1.38, -4.51, -6.97], ["Al", 1.22, -4.76, -12.32], ["Al", 3.3, -6.32, -0.16], ["Al", 3.08, -6.12, -2.87], ["Al", 2.88, -6.28, -10.96], ["Al", 3.02, -6.13, -8.27], ["Al", 5.04, -5.06, -6.62], ["Al", 5.17, -4.96, -9.47], ["Al", 5.11, -4.98, -12.44], ["Al", 6.82, -6.47, -0.15], ["Al", 6.88, -6.44, -2.77], ["Al", 6.87, -6.54, -11.0], ["Al", 6.88, -6.69, -8.07], ["Al", 7.87, -4.49, -6.74], ["Al", 9.47, -6.08, -2.61], ["Al", 9.46, -6.05, -8.27], ["Al", -0.21, -3.03, -0.08], ["Al", 0.03, -3.09, -2.66], ["Al", -0.37, -3.15, -10.88], ["Al", -0.36, -2.95, -5.72], ["Al", 1.66, -2.06, -9.38], ["Al", 1.7, -1.91, -4.33], ["Al", 1.76, -1.87, -12.35], ["Al", 3.42, -3.36, -0.05], ["Al", 3.26, -3.47, -2.78], ["Al", 3.34, -3.58, -10.85], ["Al", 6.23, -3.19, -2.67], ["Al", 0.13, -15.46, -11.21], ["Al", -0.05, -15.33, -8.13], ["Al", -0.01, -0.24, -13.68], ["Al", 0.07, -0.34, -2.69], ["Al", 0.03, -0.24, -10.96], ["Ru", 5.32, -17.66, -9.65], ["Ru", 5.25, -17.75, -12.36], ["Ru", 5.42, -17.74, -1.48], ["Ru", -1.77, -13.89, -6.95], ["Ru", -1.62, -14.02, -1.67], ["Ru", 2.16, -14.38, -12.2], ["Ru", 2.26, -14.13, -1.46], ["Ru", 3.99, -15.87, -2.87], ["Ru", 3.69, -15.92, -8.07], ["Ru", 5.04, -14.34, -12.39], ["Ru", 6.56, -15.69, -5.35], ["Ru", 6.59, -15.76, -8.24], ["Ru", 8.59, -14.66, -9.6], ["Ru", 8.46, -14.67, -12.35], ["Ru", 8.57, -14.56, -1.49], ["Ru", -4.94, -10.9, -12.35], ["Ru", -4.77, -10.86, -1.57], ["Ru", -3.28, -12.4, -13.74], ["Ru", -3.36, -12.32, -5.46], ["Ru", -1.11, -11.24, -12.27], ["Ru", 0.39, -12.78, -5.39], ["Ru", 0.45, -12.75, -8.39], ["Ru", 1.8, -10.79, -12.23], ["Ru", 1.6, -10.95, -1.45], ["Ru", 3.45, -12.47, -5.37], ["Ru", 3.52, -12.5, -8.36], ["Ru", 5.31, -11.3, -12.44], ["Ru", 6.8, -13.05, -8.35], ["Ru", 8.06, -10.92, -6.95], ["Ru", 8.02, -11.03, -1.49], ["Ru", -2.86, -9.72, -0.12], ["Ru", -2.86, -9.53, -5.44], ["Ru", -2.95, -9.78, -8.37], ["Ru", -1.97, -7.71, -12.45], ["Ru", -1.53, -7.7, -1.59], ["Ru", -0.1, -9.39, -8.19], ["Ru", 2.21, -8.36, -9.68], ["Ru", 1.79, -7.96, -1.43], ["Ru", 3.53, -9.57, -5.49], ["Ru", 4.8, -7.53, -12.22], ["Ru", 4.91, -7.71, -1.59], ["Ru", 6.49, -9.27, -5.48], ["Ru", 6.38, -9.22, -8.37], ["Ru", 8.56, -8.28, -6.85], ["Ru", 8.58, -8.07, -4.17], ["Ru", 8.45, -8.22, -1.3], ["Ru", 10.22, -10.01, -5.47], ["Ru", 11.17, -8.17, -12.26], ["Ru", 9.62, -12.67, -13.66], ["Ru", 9.48, -12.57, -11.07], ["Ru", 9.71, -12.83, -5.46], ["Ru", -1.25, -5.15, -6.99], ["Ru", -1.45, -5.11, -9.58], ["Ru", -1.44, -4.97, -12.4], ["Ru", -1.34, -4.84, -1.64], ["Ru", 0.21, -6.75, -11.12], ["Ru", 0.24, -6.76, -5.73], ["Ru", 1.33, -4.68, -9.66], ["Ru", 1.23, -4.53, -4.3], ["Ru", 1.63, -4.78, -1.23], ["Ru", 3.0, -6.34, -5.65], ["Ru", 5.14, -5.19, -4.05], ["Ru", 4.96, -4.83, -1.3], ["Ru", 6.99, -6.55, -5.54], ["Ru", 7.61, -4.59, -9.43], ["Ru", 7.95, -4.51, -4.07], ["Ru", 7.81, -4.72, -12.39], ["Ru", 7.99, -4.4, -1.33], ["Ru", 9.39, -6.24, -13.53], ["Ru", 9.39, -6.43, -10.91], ["Ru", 9.69, -6.07, -5.59], ["Ru", -0.46, -2.88, -8.32], ["Ru", 1.75, -1.92, -6.84], ["Ru", 1.7, -1.79, -1.26], ["Ru", 3.48, -3.52, -5.41], ["Ru", 3.53, -3.57, -8.23], ["Ru", 0.0, -15.32, -13.78], ["Ru", 0.0, -15.5, -5.56], ["Ru", -0.05, -0.18, -5.39], ["Ru", -6.04, -12.59, -8.41]]}, "notes_on_the_results": {"doubts": ["A cell changed its shape by 5%, which a film's surroundings might not allow."]}, "run_times": ["relaxations with the learned potential PET-MAD, and not DFT, 4 runs (200 atoms): 22 to 49 s each on 4 vCPUs (Intel Xeon).", "PBEsol relaxation, in VASP, 8 runs (200 atoms): 386 to 5,488 s each on 32 vCPUs (AMD EPYC, Intel Xeon).", "r²SCAN single point with optical matrix elements, in VASP, 6 runs (200 atoms): 910 to 8,563 s each on 32 vCPUs (AMD EPYC).", "PBEsol single point with optical matrix elements, in VASP, 6 runs (200 atoms): 976 to 6,830 s each on 32 vCPUs (AMD EPYC, Intel Xeon).", "LDA single point with optical matrix elements, in VASP, 6 runs (200 atoms): 733 to 4,021 s each on 32 vCPUs (AMD EPYC, Intel Xeon)."]}